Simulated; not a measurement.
{"formula": "Zn2In2S5", "space_group": "R3m", "property": "an insulator's gap by self-consistent GW, the same whatever the starting functional", "method": {"name": "QSGW, starting from the crystal as relaxed in r²SCAN+rVV10", "program": "VASP 6.6.1; our DFT code", "as_run": ["QSGW, by VASP on top of our DFT code's G₀W₀, on the structure that r²SCAN+rVV10 relaxed in our DFT code, without spin–orbit coupling or phonons. Starting from HSE06, the levels and orbitals are iterated in both G and the screening."], "by_quantity": ["band gap, least direct gap: QSGW"], "in_general": "Quasiparticle self-consistent GW iterates the levels and orbitals until they reproduce themselves, so it doesn't depend on the starting functional. Its screening lacks the attraction between electrons and holes and is too weak, so its gaps were 0.55 eV wider than measured ones on average over 154 crystals (Großmann and colleagues, 2025). Spin–orbit coupling and phonons, which both narrow gaps, are left out. Our DFT code calculates the first step and VASP the further cycles. Our own scripts extrapolate the first step in plane waves and k-points, add the cycles' change, corrected for their coarse mesh, and interpolate onto denser bands."}, "notes": ["QSGW, by VASP on top of our DFT code's G₀W₀, on the structure that r²SCAN+rVV10 relaxed in our DFT code, without spin–orbit coupling or phonons. Starting from HSE06, the levels and orbitals are iterated in both G and the screening."], "values": {"band_gap_by_QSGW_in_eV": 1.47, "least_direct_gap_by_QSGW_in_eV": 1.47}, "structure": {"cell": {"a": 3.864, "c": 45.492}, "sites": [["Zn", "3a", 0, 0, 0], ["Zn", "3a", 0, 0, 0.1691], ["In", "3a", 0, 0, 0.407], ["In", "3a", 0, 0, 0.585], ["S", "3a", 0, 0, 0.0961], ["S", "3a", 0, 0, 0.2233], ["S", "3a", 0, 0, 0.3522], ["S", "3a", 0, 0, 0.4886], ["S", "3a", 0, 0, 0.951]], "relaxed_in": "r²SCAN+rVV10", "starting_structure": "a calculated one from the Materials Project"}, "notes_on_the_results": {"notes": ["Band gap by QSGW: 1.47 eV, direct, at Γ.", "Between the two edge states HSE06 gives a gap of 0.86 eV, one step of GW from it gives 1.27 and QSGW gives 1.47.", "Spin–orbit coupling changes r²SCAN's gap by under 0.02 eV, which isn't included."], "on_the_method": {"caveats": ["The numerical error is about ±0.19 eV, its largest part from the wide broadening with which the cycles were run."], "uncertainty_of_the_calculation": {"band gap": "0.19 eV"}}}, "run_times": {"this_calculation": ["Our DFT code, G₀W₀@HSE06 quasiparticle energies with their ground state, 2 runs (9 atoms, 485 bands, 100 eV screening cutoff): 9 s (4 k-points) and 40 s (25 k-points) on 4 vCPUs (AMD EPYC).", "Our DFT code, G₀W₀@HSE06 quasiparticle energies with their ground state, 4 runs (9 atoms): from 13 s (4 k-points, 535 bands, 105 eV screening cutoff) to 30 s (64 k-points, 485 bands, 100 eV screening cutoff) on 16 vCPUs, summing to 83 s.", "Our DFT code, r²SCAN+rVV10 single point with band energies (9 atoms, 128 k-points, bands at 8 k-points): 7 s on 4 vCPUs (AMD EPYC).", "Our DFT code, r²SCAN single point, 2 runs (9 atoms): 4 s (64 k-points) and 8 s (200 k-points) on 4 vCPUs (AMD EPYC).", "Our DFT code, r²SCAN single point with band energies, 3 runs (9 atoms, 128 k-points): from 6 s (bands at 1 k-point) to 14 s (bands at 88 k-points) on 4 vCPUs (AMD EPYC), summing to 27 s.", "Our DFT code, r²SCAN+SOC single point with band energies (9 atoms, 100 k-points, with a search for the band edges over many further k-points): 58 s on 16 vCPUs (Intel Xeon)."]}}